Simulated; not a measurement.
{"formula": "Ba5Sn2P6", "space_group": "Pbam", "property": "relaxed structure and formation energy", "method": {"name": "r²SCAN+rVV10", "program": "dft"}, "notes": ["A learned potential took the relaxation's first steps, and DFT finished it. No distortion of lower symmetry was looked for, except any that an order of spins or orbitals brings, so the crystal may be unstable against one.", "The values with spin–orbit coupling rest on a further run, with no atom moved. All the others leave it out.", "The hull is built from a list of measured and predicted phases of these elements, in the same method. Most of those were relaxed by a learned potential and then loosely by DFT, which in a few left the potential's cell as it was.", "A label such as Ba1 counts that element's sites, in the structure's order.", "The formation energy is relative to bcc Ba, grey Sn and black P (measured enthalpies usually start from red P or else from white P, which lies higher).", "Our list of phases has no other structure of this formula, so none was compared."], "caution": "Some of these results are doubtful; see the notes after them.", "values": {"formation_energy_eV_per_atom": -1.051, "energy_above_hull_meV_per_atom": 8, "cohesive_energy_eV_per_atom": 4.08, "band_gap_eV": 0.43, "gap_is_direct": true, "least_direct_gap_eV": 0.43, "density_g_per_cm3": 4.67, "volume_Å3_per_atom": 30.39, "magnetic_order": "none", "formation_energy_with_spin_orbit_eV_per_atom": -1.05, "band_gap_with_spin_orbit_eV": 0.42, "least_direct_gap_with_spin_orbit_eV": 0.42, "dimensions_of_bonding": 3, "is_polar": false, "nearest_neighbours_Å": {"Sn–P": 2.51, "Ba–P": 3.16}, "neighbours": {"Ba1 and Ba2": "6 P at 3.16 to 3.42 Å [BaP₆ octahedron, angles 79 to 98°]", "Ba3": "7 P (4 at 3.33, 2 at 3.45 and 1 at 3.53 Å)", "Sn": "4 P (1 at 2.51, 1 at 2.54 and 2 at 2.65 Å) [SnP₄ tetrahedron, angles 103 to 112°]", "P1": "2 Sn at 2.65 Å (106° apart) and 4 Ba at 3.25 to 3.53 Å", "P2 and P3": "1 Sn at 2.51 to 2.54 Å and 6 Ba at 3.16 to 3.45 Å"}, "shortest_distances_of_other_pairs_Å": {"Ba–Ba": 3.78, "Ba–Sn": 3.78}, "lowest_mixture_of_other_formulas": [{"formula": "Ba3Sn2P4", "space_group": "P2_1/c", "share_of_atoms": 0.462, "formation_energy_eV_per_atom": -0.964, "structure_is_from": "the Materials Project"}, {"formula": "Ba3SnP3", "space_group": "P2_1/c", "share_of_atoms": 0.359, "formation_energy_eV_per_atom": -1.116, "structure_is_from": "the Materials Project"}, {"formula": "Ba3P4", "space_group": "Fdd2", "share_of_atoms": 0.179, "formation_energy_eV_per_atom": -1.186, "structure_is_from": "the Materials Project"}], "energy_above_that_mixture_meV_per_atom": 8}, "structure": {"cell": {"a": 12.812, "b": 14.532, "c": 4.243}, "sites": [["Ba", "2a", 0, 0, 0], ["Ba", "4g", 0.1182, 0.2385, 0], ["Ba", "4g", 0.1241, 0.5707, 0], ["Sn", "4h", 0.2188, 0.8991, 0.5], ["P", "4g", 0.1426, 0.8128, 0], ["P", "4h", 0.085, 0.3971, 0.5], ["P", "4h", 0.1753, 0.0695, 0.5]], "relaxed_in": "r²SCAN+rVV10", "before_relaxation": {"source": "a guess, made by putting other elements into another crystal's structure, and relaxing or resizing it with learned potentials", "space_group": "Pbam", "cell": {"a": 12.884, "b": 14.61, "c": 4.269}, "sites": [["Ba", "2a", 0, 0, 0], ["Ba", "4g", 0.1186, 0.2382, 0], ["Ba", "4g", 0.1245, 0.5705, 0], ["Sn", "4h", 0.219, 0.8994, 0.5], ["P", "4g", 0.1439, 0.8149, 0], ["P", "4h", 0.0856, 0.3968, 0.5], ["P", "4h", 0.1748, 0.069, 0.5]]}}, "notes_on_the_results": {"notes": ["With a gap as narrow as this crystal's, r²SCAN+rVV10 can put the wrong valley lowest, as it does in Ge.", "Through its 6 P, Ba1 shares faces with 2 Ba, edges with 4 Ba and 4 Sn, and corners with 12 Ba (Ba–P–Ba 120 to 162°). Through its 6 P, Ba2 shares faces with 3 Ba, edges with 3 Ba and 2 Sn, and corners with 11 Ba (Ba–P–Ba 120 to 163°) and 4 Sn. Through its 7 P, Ba3 shares faces with 5 Ba, edges with 4 Ba and 2 Sn, and corners with 9 Ba and 4 Sn. Through its 4 P, Sn shares edges with 6 Ba, and corners with 8 Ba and 2 Sn (Sn–P–Sn 106°).", "The relaxed crystal is itself among the listed phases, one built by analogy with a form of Sr₅Sn₂P₆.", "No moments survive from a start with parallel spins.", "The band gap is direct, at Γ.", "In r²SCAN+rVV10, a gap as narrow as this crystal's is often half the real one, or less."], "on_the_method": {"known_error": "On compounds with a large volume per atom in our tests, it missed measured formation enthalpies by 0.06 eV per atom and volumes by 1.7% on average. Its competing phases and elements may have used any of our builds. Put on one zero, their energies agreed within 0.13 meV per atom in nine of ten, but about one magnetic run in fifty ended in another state."}}, "run_times": {"relaxation_and_ground_state": ["The learned potential PET-MAD, first guess at the structure, which DFT may not use (26 atoms): 14 s on 4 vCPUs (AMD EPYC).", "r²SCAN+rVV10 single point, 2 runs (26 atoms): 15 s (12 k-points, spin-polarised) and 15 s (48 k-points) on 16 vCPUs (AMD EPYC).", "r²SCAN+rVV10 single point (26 atoms, 20 k-points): 24 s on 4 vCPUs (AMD EPYC).", "r²SCAN+rVV10 relaxation (26 atoms, 24 k-points, 5 steps): 22 s on 16 vCPUs (AMD EPYC).", "r²SCAN+rVV10 single point with band energies, 2 runs (26 atoms, 32 k-points): 12 s (bands at 4 k-points) and 51 s (bands at 70 k-points) on 16 vCPUs.", "r²SCAN+rVV10+SOC single point with band energies (26 atoms, 20 k-points, bands at 14 k-points): 36 s on 16 vCPUs (AMD EPYC).", "Together these used 43 vCPU-minutes."]}}